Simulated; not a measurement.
{"formula": "CeTm3S6", "space_group": "P2_1/m", "property": "a calculation that gave no result", "of": {"calculation": "an absorption spectrum", "settings": {"gap": "HSE06", "wavelength": 589, "thickness": 500}}, "method": {"name": "an absorption spectrum, for the crystal as relaxed in r²SCAN", "program": "our DFT code"}, "notes": ["The remaining notes are on the crystal's structure and ground state.", "Tm is calculated as trivalent, with its 4f electrons held in the core, so their moment and levels are left out. Its PAW file is pslibrary's, regenerated with an added f projector that was set by agreement with VASP.", "r²SCAN leaves the 4f electron of trivalent Ce at the Fermi level, which can make an insulator a metal. A partly filled 4f shell has several states in r²SCAN, and a calculation can end in one that is up to 0.1 eV per atom above the lowest. Tm's empty 4f level may really lie below the conduction band, and narrow the gap.", "Beside the open 4f shell of trivalent Ce, Eu or Yb, the gap in r²SCAN usually opens at the 4f levels, and was 4 to 8 times too narrow in our tests on five oxides.", "r²SCAN can choose the wrong magnetic order, or give one to a crystal that really has none."], "caution": "The crystal's structure or ground state is in some doubt; see the notes after the results.", "structure": {"cell": {"a": 10.968, "b": 3.95, "c": 11.221, "beta": 108.91}, "sites": [["Ce", "2e", 0.0502, 0.25, 0.1955], ["Tm", "2e", 0.1612, 0.25, 0.5875], ["Tm", "2e", 0.4436, 0.25, 0.3335], ["Tm", "2e", 0.6787, 0.25, 0.001], ["S", "2e", 0.1208, 0.25, 0.9636], ["S", "2e", 0.3931, 0.25, 0.5572], ["S", "2e", 0.478, 0.25, 0.1116], ["S", "2e", 0.7307, 0.25, 0.7704], ["S", "2e", 0.8018, 0.25, 0.2511], ["S", "2e", 0.9181, 0.25, 0.5914]], "relaxed_in": "r²SCAN", "starting_structure": "a calculated one from the Materials Project"}, "ground_state": {"method": "r²SCAN", "program": "our DFT code", "energy_above_hull_meV_per_atom": 0, "magnetic_order_without_the_4f_moments_of_Tm": "antiferromagnetic", "kind_of_order_is_decided_in_this_method": false}, "notes_on_the_results": {"notes": ["The electrons settled in another state when the spectrum was calculated.", "The remaining notes are on the crystal's structure and ground state.", "One compound that might be among its lowest competing phases, CeTmS₃ (from the Materials Project, space group Pnma, with 60 atoms in its primitive cell), went uncalculated, so the energy above the hull may be too low.", "The magnetic order is undecided, since the states that were compared may fill their orbitals differently."]}, "run_times": {"this_calculation": ["Our DFT code, r²SCAN single point with independent-particle optics, with its SCF unconverged, 4 runs (40 atoms, 48 k-points, spin-polarised): from 16 min (1 k-point for the optics, 166 empty bands) to 35 min (278 empty bands) on 16 vCPUs (AMD EPYC), summing to 90 min.", "Our DFT code, r²SCAN single point with independent-particle optics (40 atoms, 48 k-points, 1 k-point for the optics, 166 empty bands, spin-polarised): 55 min on 32 vCPUs (Intel Xeon).", "Together these used 53 vCPU-hours."]}}